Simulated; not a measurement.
{"formula": "TlIn5S8", "space_group": "Cm", "property": "electric field gradients and quadrupole couplings", "method": {"name": "r²SCAN", "program": "dft", "known_error": "In our tests on 74 crystals, 83 quadrupole couplings of various elements lay typically 10% from the measured ones, and within 25% four times in five, though small ones can be far off."}, "notes": ["The gradients are for atoms at rest. Vzz is the tensor's principal value of largest size. A coupling is the size of eQVzz/h, for the isotope's tabulated quadrupole moment Q (Stone, IAEA, INDC(NDS)-0833, 2021). A site's number counts its element's sites in the structure's order.", "Spin–orbit coupling is left out, which can move the gradients at and beside Tl and In. In our tests it moved some heavy elements' by next to nothing, and Bi's in Bi₂Se₃ by over half.", "We haven't compared a gradient at Tl with measurement, so the known error doesn't cover it.", "The remaining notes are on the crystal's structure and ground state.", "The gap in r²SCAN is typically 20 to 30% too narrow, by our tests."], "caution": "Some of these results are doubtful; see the notes after them.", "structure": {"cell": {"a": 19.226, "b": 3.874, "c": 9.299, "beta": 103.26}, "sites": [["Tl", "2a", 0, 0, 0], ["In", "2a", 0.1143, 0, 0.4263], ["In", "2a", 0.1835, 0, 0.8516], ["In", "2a", 0.4685, 0, 0.5159], ["In", "2a", 0.7571, 0, 0.18], ["In", "2a", 0.8256, 0, 0.6112], ["S", "2a", 0.0545, 0, 0.6422], ["S", "2a", 0.2304, 0, 0.3619], ["S", "2a", 0.3023, 0, 0.0408], ["S", "2a", 0.401, 0, 0.734], ["S", "2a", 0.5386, 0, 0.3016], ["S", "2a", 0.6337, 0, 0.9907], ["S", "2a", 0.7079, 0, 0.6702], ["S", "2a", 0.8834, 0, 0.3932]], "relaxed_in": "r²SCAN", "starting_structure": "a calculated one from the Materials Project"}, "values": {"sites": {"Tl": {"Vzz_1e21_V_per_m2": 3.82, "asymmetry": 0.44}, "In1": {"Vzz_1e21_V_per_m2": -12.5, "asymmetry": 0.47, "Vzz_axis": "towards a neighbouring S", "isotope": "115In", "quadrupole_coupling_size_MHz": 233, "highest_NQR_line_MHz": 38.1}, "In2": {"Vzz_1e21_V_per_m2": 2.05, "asymmetry": 0.2, "Vzz_axis": "at 86° to its shortest bond (to S)", "isotope": "115In", "quadrupole_coupling_size_MHz": 38.3, "highest_NQR_line_MHz": 6.37}, "In3": {"Vzz_1e21_V_per_m2": 1.72, "asymmetry": 0.01, "Vzz_axis": "at 52° to its shortest bond (to S)", "isotope": "115In", "quadrupole_coupling_size_MHz": 32.1, "highest_NQR_line_MHz": 5.36}, "In4": {"Vzz_1e21_V_per_m2": -4.3, "asymmetry": 0.82, "Vzz_axis": "along b", "isotope": "115In", "quadrupole_coupling_size_MHz": 80.2, "highest_NQR_line_MHz": 12.6}, "In5": {"Vzz_1e21_V_per_m2": -11.8, "asymmetry": 0.47, "Vzz_axis": "towards a neighbouring S", "isotope": "115In", "quadrupole_coupling_size_MHz": 220, "highest_NQR_line_MHz": 36.1}, "S1": {"Vzz_1e21_V_per_m2": -2.04, "asymmetry": 0.79, "isotope": "33S", "quadrupole_coupling_size_MHz": 3.43, "highest_NQR_line_MHz": 1.88}, "S2": {"Vzz_1e21_V_per_m2": 7.76, "asymmetry": 0.66, "isotope": "33S", "quadrupole_coupling_size_MHz": 13.0, "highest_NQR_line_MHz": 6.97}, "S3": {"Vzz_1e21_V_per_m2": -4.27, "asymmetry": 0.15, "isotope": "33S", "quadrupole_coupling_size_MHz": 7.16, "highest_NQR_line_MHz": 3.59}, "S4": {"Vzz_1e21_V_per_m2": -3.9, "asymmetry": 0.28, "isotope": "33S", "quadrupole_coupling_size_MHz": 6.54, "highest_NQR_line_MHz": 3.31}, "S5": {"Vzz_1e21_V_per_m2": -3.04, "asymmetry": 0.65, "isotope": "33S", "quadrupole_coupling_size_MHz": 5.09, "highest_NQR_line_MHz": 2.72}, "S6": {"Vzz_1e21_V_per_m2": -1.93, "asymmetry": 0.63, "isotope": "33S", "quadrupole_coupling_size_MHz": 3.24, "highest_NQR_line_MHz": 1.72}, "S7": {"Vzz_1e21_V_per_m2": 7.23, "asymmetry": 0.69, "isotope": "33S", "quadrupole_coupling_size_MHz": 12.1, "highest_NQR_line_MHz": 6.53}, "S8": {"Vzz_1e21_V_per_m2": 1.72, "asymmetry": 0.9, "isotope": "33S", "quadrupole_coupling_size_MHz": 2.89, "highest_NQR_line_MHz": 1.63}}}, "ground_state": {"method": "r²SCAN", "program": "dft", "energy_above_hull_meV_per_atom": 6, "magnetic_order": "none"}, "notes_on_the_results": {"notes": ["By Löwdin's projections, In1's p orbital along the axis of Vzz holds 0.54 electrons, and the two across it 0.48 each on average; In4's p orbital along the axis of Vzz holds 0.52 electrons, and the two across it 0.50 each on average; In5's p orbital along the axis of Vzz holds 0.54 electrons, and the two across it 0.48 each on average. These counts move charge from anions to cations, so they compare only between sites with like neighbours, and to about 0.03 electron. In our tests an imbalance of under 0.2 electron followed the gradient poorly.", "Where the asymmetry is near 1, Vzz's sign and axis say little."]}, "run_times": {"this_property": ["r²SCAN single point with electric field gradients (14 atoms, 144 k-points): 22 s on 16 vCPUs (Intel Xeon).", "r²SCAN single point (14 atoms, 144 k-points): 11 s on 16 vCPUs (AMD EPYC).", "Together these used 8.8 vCPU-minutes."]}}